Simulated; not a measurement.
{"formula": "GaTiTaO6", "space_group": "P4_2nm", "property": "Bader charges", "method": {"name": "r²SCAN, with Bader's analysis of the density", "program": "our DFT code", "known_error": "In our tests on over 100 crystals, our DFT code's and VASP's mean charges of an element differed by 0.01 e in the median, and by about 0.3 e at most, in perchlorates, where our DFT code's match a calculation with all the electrons."}, "notes": ["A Bader charge is not an oxidation state: in a salt it's usually smaller, and in an alloy it also counts how the atoms share the space.", "Our own script averages the atoms' charges, and gives any maximum of the density on a bond between two like atoms of a non-metal or metalloid to those atoms.", "The values leave out spin–orbit coupling.", "The remaining notes are on the crystal's structure and ground state.", "The gap in r²SCAN is typically 20 to 30% too narrow, by our tests."], "values": {"mean_charges_e": {"Ga": 2.06, "Ti": 2.39, "Ta": 3.06, "O": -1.25}, "mean_basin_volumes_Å3": {"Ga": 7.0, "Ti": 6.8, "Ta": 8.9, "O": 12.2}}, "structure": {"cell": {"a": 4.624, "c": 8.992}, "sites": [["Ga", "2a", 0, 0, 0], ["Ti", "2a", 0, 0, 0.332], ["Ta", "2a", 0, 0, 0.666], ["O", "4c", 0.1953, 0.1953, 0.1673], ["O", "4c", 0.1955, 0.1955, 0.4982], ["O", "4c", 0.199, 0.199, 0.8321]], "relaxed_in": "r²SCAN", "starting_structure": "a calculated one from the Materials Project"}, "ground_state": {"method": "r²SCAN", "program": "our DFT code", "energy_above_hull_meV_per_atom": 24, "magnetic_order": "none"}, "run_times": {"this_property": ["Our DFT code, r²SCAN single point with Bader charges (18 atoms, 192 k-points): 30 s on 4 vCPUs (AMD EPYC)."]}}